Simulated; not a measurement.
{"formula": "YBi2SbO8", "space_group": "Cmmm", "property": "band gap", "method": {"name": "HSE06, without phonons or spin–orbit coupling, but for the values that name the coupling", "program": "dft", "known_error": "In our tests HSE06 closed several narrow gaps, of up to 0.3 eV, and an optical one of 0.75 eV. A zero can also be false where the real crystal has a lower symmetry."}, "notes": ["The calculation keeps the crystal's symmetry, so it could miss a gap that needs orbitals or charges to order, or atoms to pair."], "caution": "The crystal's structure or ground state is in some doubt; see the notes after the results.", "values": {"band_gap_eV": 0.0, "band_gap_with_spin_orbit_eV": 0.0}, "structure": {"cell": {"a": 7.032, "b": 7.067, "c": 6.885}, "sites": [["Y", "2a", 0, 0, 0], ["Bi", "4l", 0, 0.5, 0.2548], ["Sb", "2d", 0, 0, 0.5], ["O", "4i", 0, 0.3158, 0], ["O", "4j", 0, 0.2859, 0.5], ["O", "8o", 0.1836, 0, 0.2779]], "relaxed_in": "r²SCAN", "starting_structure": "a calculated one from the Alexandria database"}, "ground_state": {"method": "r²SCAN", "program": "dft", "energy_above_hull_meV_per_atom": 103, "band_gap_eV": 0.0, "band_gap_with_spin_orbit_eV": 0.0, "magnetic_order": "none"}, "notes_on_the_results": {"notes": ["When HSE06 is made self-consistent with spin–orbit coupling, there is still no gap.", "The remaining notes are on the crystal's structure and ground state.", "By the formula's charges, its Bi has a partly filled s shell, so in the real crystal those ions may split into two valences and open a gap. In our tests BaBiO₃, SrBiO₃ and BiO₂ were metals with one Bi site, but had gaps in lower forms with two."]}, "run_times": {"this_property": ["HSE06 single point with band energies (12 atoms, 108 k-points, bands at 9 k-points): 26 s on 16 vCPUs (Intel Xeon).", "r²SCAN+SOC single point with band energies (12 atoms, 150 k-points, with a search for the band edges over many further k-points): 17 s on 16 vCPUs (AMD EPYC).", "HSE06+SOC single point with band energies (12 atoms, 108 k-points, bands at 3 k-points): 2.0 min on 32 vCPUs (AMD EPYC).", "Together these used 77 vCPU-minutes."]}}